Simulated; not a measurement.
{"material": "amorphous Nb₀.₉Al₀.₁O₂.₄ on GaN", "family": "amorphous insulators on GaN and silicon carbide", "design": {"channel": "GaN", "host": "Nb", "guest": "Al", "share": 0.1, "nitrogen": 0}, "what": "one periodic stack of amorphous Nb₀.₉Al₀.₁O₂.₄ and GaN(0001), with two interfaces", "formula": "Al3Ga120Nb27H18N120O81", "method": "Quenched from the melt with the learned potential PET-MAD, and partly relaxed in r²SCAN with the channel's inner planes held. The barriers use this stack's line-up, HSE06 edges for the channel, and dielectric-dependent PBE0 edges for the vibrating glass. The channel is two mirrored halves, whose backs are capped with hydrogen and face each other across a gap.", "check_against_measurements": {"summary": "Barriers for holes were compared with 18 photoemission values from three groups, mostly of simple oxides on GaN. A change of insulator within one group's values was 0.63 eV off, against 1.03 eV for predicting no change, but among the metal oxides alone it was hardly better than predicting no change. Barriers for electrons failed the same check (1.6 eV off, no better than no change), and oxynitrides, the interface's own dipole and the other properties are unchecked.", "properties": {"barrier for holes": {"bar": "missed, with an error in a change of 0.63 eV, where 0.5 was allowed and predicting no change gives 1.03", "least_change_taken_as_resolved": "0.65 eV"}}, "failed": {"barrier for electrons": "an error in a change of 1.63 eV, against a bar of 0.50 and 1.60 for predicting no change"}}, "known_limit": "Against 12 measured cases on GaN and SiC, ten of this method's conduction edges were within about 0.8 eV, as often high as low. MgO's was about 3 eV too low, and that of an oxide of Al and Ti 1.5 eV too high. So a change in the barrier for electrons between insulators was no better than predicting none.", "caveats": ["By our own rule, a cell is partly crystallised if its cations' strongest Bragg peak is over half a perfect crystal's. Glassy ones have 0.15 to 0.4 of it, and some lie between.", "The hybrid's gaps of these glasses can miss those of real films by about 2 eV either way. Silica's is 9.9 eV against a measured 8.9 (Afanas'ev and Stesmans, 2000), and MgO's barriers on GaN are 2.3 eV for holes and 0.1 for electrons, against a measured 1.2 and 2.8 (Supardan and colleagues, 2019)."], "quench_ps": 13.8, "partly_crystallised": false, "strongest_bragg_peak_of_the_cations": 0.287, "barriers_ev": {"electrons": 0.67, "holes": 1.526}, "r2scan_gap_at_one_k_point_ev": 2.416, "largest_force_left_ev_angstrom": 0.076, "structure_from_learned_potential": {"lattice_angstrom": [[9.567, 5.524, 0.0], [-9.567, 5.524, 0.0], [0.0, 0.0, 50.154]], "sites_fractional": [["Ga", 0.0054, 0.5231, 0.5589], ["Ga", 0.1512, 0.8151, 0.5594], ["Ga", 0.9966, 0.0091, 0.556], ["Ga", 0.1723, 0.3416, 0.5599], ["Ga", 0.3431, 0.6678, 0.5586], ["Ga", 0.3269, 0.1633, 0.5607], ["Ga", 0.503, 0.5012, 0.5583], ["Ga", 0.6674, 0.8358, 0.5594], ["Ga", 0.4963, 0.9965, 0.5585], ["Ga", 0.6655, 0.3363, 0.5579], ["Ga", 0.8484, 0.67, 0.5637], ["Ga", 0.8288, 0.1745, 0.5608], ["N", 0.1808, 0.6694, 0.5446], ["N", 0.3238, 0.9934, 0.549], ["N", 0.1677, 0.173, 0.5464], ["N", 0.3365, 0.4981, 0.5453], ["N", 0.5048, 0.8366, 0.5456], ["N", 0.4938, 0.3275, 0.547], ["N", 0.6725, 0.6698, 0.5479], ["N", 0.8293, 0.0088, 0.5462], ["N", 0.6612, 0.1673, 0.5464], ["N", 0.8297, 0.5011, 0.5456], ["N", 0.9981, 0.8423, 0.5468], ["N", 0.0016, 0.3432, 0.5498], ["Ga", 0.1689, 0.667, 0.5068], ["Ga", 0.3316, 0.9988, 0.5086], ["Ga", 0.1678, 0.1683, 0.5075], ["Ga", 0.3337, 0.4998, 0.5072], ["Ga", 0.5006, 0.8332, 0.5074], ["Ga", 0.4989, 0.3324, 0.5078], ["Ga", 0.6685, 0.6675, 0.5087], ["Ga", 0.8316, 0.0009, 0.5075], ["Ga", 0.6662, 0.1667, 0.5077], ["Ga", 0.8329, 0.501, 0.5075], ["Ga", 0.9987, 0.8331, 0.5079], ["Ga", 0.0003, 0.335, 0.5088], ["N", 0.0, 0.5, 0.4949], ["N", 0.1667, 0.8333, 0.4949], ["N", 0.0, 0.0, 0.4949], ["N", 0.1667, 0.3333, 0.4949], ["N", 0.3333, 0.6667, 0.4949], ["N", 0.3333, 0.1667, 0.4949], ["N", 0.5, 0.5, 0.4949], ["N", 0.6667, 0.8333, 0.4949], ["N", 0.5, 0.0, 0.4949], ["N", 0.6667, 0.3333, 0.4949], ["N", 0.8333, 0.6667, 0.4949], ["N", 0.8333, 0.1667, 0.4949], ["Ga", 0.0, 0.5, 0.4559], ["Ga", 0.1667, 0.8333, 0.4559], ["Ga", 0.0, 0.0, 0.4559], ["Ga", 0.1667, 0.3333, 0.4559], ["Ga", 0.3333, 0.6667, 0.4559], ["Ga", 0.3333, 0.1667, 0.4559], ["Ga", 0.5, 0.5, 0.4559], ["Ga", 0.6667, 0.8333, 0.4559], ["Ga", 0.5, 0.0, 0.4559], ["Ga", 0.6667, 0.3333, 0.4559], ["Ga", 0.8333, 0.6667, 0.4559], ["Ga", 0.8333, 0.1667, 0.4559], ["N", 0.1667, 0.6667, 0.4431], ["N", 0.3333, 1.0, 0.4431], ["N", 0.1667, 0.1667, 0.4431], ["N", 0.3333, 0.5, 0.4431], ["N", 0.5, 0.8333, 0.4431], ["N", 0.5, 0.3333, 0.4431], ["N", 0.6667, 0.6667, 0.4431], ["N", 0.8333, 1.0, 0.4431], ["N", 0.6667, 0.1667, 0.4431], ["N", 0.8333, 0.5, 0.4431], ["N", 0.0, 0.8333, 0.4431], ["N", 1.0, 0.3333, 0.4431], ["Ga", 0.1667, 0.6667, 0.4041], ["Ga", 0.3333, 1.0, 0.4041], ["Ga", 0.1667, 0.1667, 0.4041], ["Ga", 0.3333, 0.5, 0.4041], ["Ga", 0.5, 0.8333, 0.4041], ["Ga", 0.5, 0.3333, 0.4041], ["Ga", 0.6667, 0.6667, 0.4041], ["Ga", 0.8333, 1.0, 0.4041], ["Ga", 0.6667, 0.1667, 0.4041], ["Ga", 0.8333, 0.5, 0.4041], ["Ga", 0.0, 0.8333, 0.4041], ["Ga", 1.0, 0.3333, 0.4041], ["N", 0.0, 0.5, 0.3913], ["N", 0.1667, 0.8333, 0.3913], ["N", 0.0, 0.0, 0.3913], ["N", 0.1667, 0.3333, 0.3913], ["N", 0.3333, 0.6667, 0.3913], ["N", 0.3333, 0.1667, 0.3913], ["N", 0.5, 0.5, 0.3913], ["N", 0.6667, 0.8333, 0.3913], ["N", 0.5, 0.0, 0.3913], ["N", 0.6667, 0.3333, 0.3913], ["N", 0.8333, 0.6667, 0.3913], ["N", 0.8333, 0.1667, 0.3913], ["Ga", 0.0, 0.5, 0.3523], ["Ga", 0.1667, 0.8333, 0.3523], ["Ga", 0.0, 0.0, 0.3523], ["Ga", 0.1667, 0.3333, 0.3523], ["Ga", 0.3333, 0.6667, 0.3523], ["Ga", 0.3333, 0.1667, 0.3523], ["Ga", 0.5, 0.5, 0.3523], ["Ga", 0.6667, 0.8333, 0.3523], ["Ga", 0.5, 0.0, 0.3523], ["Ga", 0.6667, 0.3333, 0.3523], ["Ga", 0.8333, 0.6667, 0.3523], ["Ga", 0.8333, 0.1667, 0.3523], ["N", 0.1667, 0.6667, 0.3395], ["N", 0.3333, 1.0, 0.3395], ["N", 0.1667, 0.1667, 0.3395], ["N", 0.3333, 0.5, 0.3395], ["N", 0.5, 0.8333, 0.3395], ["N", 0.5, 0.3333, 0.3395], ["N", 0.6667, 0.6667, 0.3395], ["N", 0.8333, 1.0, 0.3395], ["N", 0.6667, 0.1667, 0.3395], ["N", 0.8333, 0.5, 0.3395], ["N", 0.0, 0.8333, 0.3395], ["N", 1.0, 0.3333, 0.3395], ["H", 0.3333, 1.0, 0.3192], ["H", 0.1667, 0.1667, 0.3192], ["H", 0.3333, 0.5, 0.3192], ["H", 0.5, 0.8333, 0.3192], ["H", 0.6667, 0.6667, 0.3192], ["H", 0.6667, 0.1667, 0.3192], ["H", 0.8333, 0.5, 0.3192], ["H", 0.0, 0.8333, 0.3192], ["H", 1.0, 0.3333, 0.3192], ["Ga", 0.9987, 0.5017, 0.0018], ["Ga", 0.1693, 0.8295, 0.9972], ["Ga", 0.0037, 0.0049, 0.9995], ["Ga", 0.165, 0.3359, 0.0003], ["Ga", 0.3338, 0.667, 0.0002], ["Ga", 0.3323, 0.1717, 0.9997], ["Ga", 0.5034, 0.5042, 0.9986], ["Ga", 0.6686, 0.8342, 0.9997], ["Ga", 0.5016, 0.0044, 0.0014], ["Ga", 0.6676, 0.3364, 0.001], ["Ga", 0.8333, 0.6671, 0.0007], ["Ga", 0.8333, 0.1707, 0.9998], ["N", 0.1676, 0.6667, 0.0133], ["N", 0.3306, 0.0018, 0.0115], ["N", 0.1672, 0.1702, 0.0134], ["N", 0.3358, 0.5009, 0.0122], ["N", 0.502, 0.8356, 0.0123], ["N", 0.4998, 0.3361, 0.0126], ["N", 0.6674, 0.6683, 0.0132], ["N", 0.8349, 0.0029, 0.0118], ["N", 0.6684, 0.1704, 0.0139], ["N", 0.833, 0.5021, 0.014], ["N", 0.0038, 0.8359, 0.011], ["N", 0.999, 0.3349, 0.0137], ["Ga", 0.167, 0.6671, 0.0518], ["Ga", 0.3322, 0.0001, 0.0511], ["Ga", 0.1669, 0.1673, 0.0518], ["Ga", 0.334, 0.4999, 0.0513], ["Ga", 0.5005, 0.8334, 0.0515], ["Ga", 0.4999, 0.3339, 0.0515], ["Ga", 0.6665, 0.6664, 0.0517], ["Ga", 0.8338, 0.0006, 0.0512], ["Ga", 0.6676, 0.1676, 0.0521], ["Ga", 0.8332, 0.5001, 0.0523], ["Ga", 0.0012, 0.8339, 0.0508], ["Ga", 0.9999, 0.3333, 0.052], ["N", 0.0, 0.5, 0.0645], ["N", 0.1667, 0.8333, 0.0645], ["N", 0.0, 0.0, 0.0645], ["N", 0.1667, 0.3333, 0.0645], ["N", 0.3333, 0.6667, 0.0645], ["N", 0.3333, 0.1667, 0.0645], ["N", 0.5, 0.5, 0.0645], ["N", 0.6667, 0.8333, 0.0645], ["N", 0.5, 0.0, 0.0645], ["N", 0.6667, 0.3333, 0.0645], ["N", 0.8333, 0.6667, 0.0645], ["N", 0.8333, 0.1667, 0.0645], ["Ga", 0.0, 0.5, 0.1036], ["Ga", 0.1667, 0.8333, 0.1036], ["Ga", 0.0, 0.0, 0.1036], ["Ga", 0.1667, 0.3333, 0.1036], ["Ga", 0.3333, 0.6667, 0.1036], ["Ga", 0.3333, 0.1667, 0.1036], ["Ga", 0.5, 0.5, 0.1036], ["Ga", 0.6667, 0.8333, 0.1036], ["Ga", 0.5, 0.0, 0.1036], ["Ga", 0.6667, 0.3333, 0.1036], ["Ga", 0.8333, 0.6667, 0.1036], ["Ga", 0.8333, 0.1667, 0.1036], ["N", 0.1667, 0.6667, 0.1163], ["N", 0.3333, 1.0, 0.1163], ["N", 0.1667, 0.1667, 0.1163], ["N", 0.3333, 0.5, 0.1163], ["N", 0.5, 0.8333, 0.1163], ["N", 0.5, 0.3333, 0.1163], ["N", 0.6667, 0.6667, 0.1163], ["N", 0.8333, 1.0, 0.1163], ["N", 0.6667, 0.1667, 0.1163], ["N", 0.8333, 0.5, 0.1163], ["N", 0.0, 0.8333, 0.1163], ["N", 1.0, 0.3333, 0.1163], ["Ga", 0.1667, 0.6667, 0.1554], ["Ga", 0.3333, 1.0, 0.1554], ["Ga", 0.1667, 0.1667, 0.1554], ["Ga", 0.3333, 0.5, 0.1554], ["Ga", 0.5, 0.8333, 0.1554], ["Ga", 0.5, 0.3333, 0.1554], ["Ga", 0.6667, 0.6667, 0.1554], ["Ga", 0.8333, 1.0, 0.1554], ["Ga", 0.6667, 0.1667, 0.1554], ["Ga", 0.8333, 0.5, 0.1554], ["Ga", 0.0, 0.8333, 0.1554], ["Ga", 1.0, 0.3333, 0.1554], ["N", 0.0, 0.5, 0.1681], ["N", 0.1667, 0.8333, 0.1681], ["N", 0.0, 0.0, 0.1681], ["N", 0.1667, 0.3333, 0.1681], ["N", 0.3333, 0.6667, 0.1681], ["N", 0.3333, 0.1667, 0.1681], ["N", 0.5, 0.5, 0.1681], ["N", 0.6667, 0.8333, 0.1681], ["N", 0.5, 0.0, 0.1681], ["N", 0.6667, 0.3333, 0.1681], ["N", 0.8333, 0.6667, 0.1681], ["N", 0.8333, 0.1667, 0.1681], ["Ga", 0.0, 0.5, 0.2071], ["Ga", 0.1667, 0.8333, 0.2071], ["Ga", 0.0, 0.0, 0.2071], ["Ga", 0.1667, 0.3333, 0.2071], ["Ga", 0.3333, 0.6667, 0.2071], ["Ga", 0.3333, 0.1667, 0.2071], ["Ga", 0.5, 0.5, 0.2071], ["Ga", 0.6667, 0.8333, 0.2071], ["Ga", 0.5, 0.0, 0.2071], ["Ga", 0.6667, 0.3333, 0.2071], ["Ga", 0.8333, 0.6667, 0.2071], ["Ga", 0.8333, 0.1667, 0.2071], ["N", 0.1667, 0.6667, 0.2199], ["N", 0.3333, 1.0, 0.2199], ["N", 0.1667, 0.1667, 0.2199], ["N", 0.3333, 0.5, 0.2199], ["N", 0.5, 0.8333, 0.2199], ["N", 0.5, 0.3333, 0.2199], ["N", 0.6667, 0.6667, 0.2199], ["N", 0.8333, 1.0, 0.2199], ["N", 0.6667, 0.1667, 0.2199], ["N", 0.8333, 0.5, 0.2199], ["N", 0.0, 0.8333, 0.2199], ["N", 1.0, 0.3333, 0.2199], ["H", 0.3333, 1.0, 0.2402], ["H", 0.1667, 0.1667, 0.2402], ["H", 0.3333, 0.5, 0.2402], ["H", 0.5, 0.8333, 0.2402], ["H", 0.6667, 0.6667, 0.2402], ["H", 0.6667, 0.1667, 0.2402], ["H", 0.8333, 0.5, 0.2402], ["H", 0.0, 0.8333, 0.2402], ["H", 1.0, 0.3333, 0.2402], ["O", 0.3199, 0.3471, 0.841], ["O", 0.6312, 0.8302, 0.8534], ["O", 0.2509, 0.5207, 0.874], ["O", 0.4795, 0.5455, 0.6401], ["Nb", 0.8381, 0.5079, 0.9398], ["O", 0.9749, 0.4868, 0.965], ["Nb", 0.1705, 0.1629, 0.8439], ["Nb", 0.2223, 0.6388, 0.7159], ["O", 0.3788, 0.6549, 0.5927], ["O", 0.6299, 0.1376, 0.6395], ["O", 0.4622, 0.8114, 0.7877], ["Nb", 0.5286, 0.6937, 0.6719], ["O", 0.927, 0.1409, 0.7746], ["O", 0.6476, 0.0717, 0.7653], ["O", 0.5309, 0.0408, 0.9658], ["O", 0.9046, 0.8413, 0.7057], ["Nb", 0.7301, 0.7466, 0.7158], ["O", 0.0322, 0.2487, 0.9208], ["O", 0.6955, 0.4389, 0.641], ["Nb", 0.9795, 0.7414, 0.7426], ["O", 0.9289, 0.3864, 0.6391], ["Nb", 0.79, 0.1546, 0.7933], ["O", 0.1275, 0.2489, 0.6479], ["O", 0.8336, 0.3421, 0.9252], ["O", 0.9692, 0.0076, 0.8511], ["O", 0.298, 0.8442, 0.8243], ["Nb", 0.247, 0.7067, 0.9363], ["O", 0.3327, 0.3255, 0.9193], ["O", 0.5131, 0.8215, 0.6431], ["O", 0.1311, 0.1492, 0.8069], ["Nb", 0.6966, 0.703, 0.937], ["O", 0.6885, 0.8141, 0.9635], ["O", 0.4523, 0.8892, 0.8659], ["O", 0.4045, 0.7816, 0.9147], ["Nb", 0.6131, 0.968, 0.6212], ["O", 0.4128, 0.6514, 0.8287], ["O", 0.3889, 0.815, 0.7312], ["O", 0.659, 0.8174, 0.7454], ["O", 0.5289, 0.2172, 0.9232], ["Al", 0.354, 0.5171, 0.6122], ["O", 0.7822, 0.6374, 0.7395], ["O", 0.3281, 0.2157, 0.9632], ["O", 0.131, 0.3275, 0.9643], ["O", 0.6036, 0.598, 0.6923], ["O", 0.6855, 0.3762, 0.5942], ["Nb", 0.5359, 0.878, 0.7556], ["Nb", 0.654, 0.1638, 0.9412], ["O", 0.3676, 0.644, 0.6899], ["Nb", 0.9762, 0.4343, 0.8285], ["O", 0.9572, 0.6379, 0.9165], ["Nb", 0.0922, 0.4015, 0.6552], ["Nb", 0.1281, 0.8325, 0.8345], ["O", 0.3318, 0.6639, 0.9638], ["O", 0.1231, 0.0435, 0.9126], ["O", 0.0498, 0.8788, 0.8082], ["O", 0.1022, 0.4738, 0.6882], ["Nb", 0.9791, 0.0002, 0.7881], ["O", 0.2051, 0.3447, 0.5977], ["Nb", 0.1481, 0.1795, 0.9388], ["Al", 0.2952, 0.4908, 0.8415], ["O", 0.8424, 0.3442, 0.7984], ["Nb", 0.7499, 0.3031, 0.6225], ["O", 0.2362, 0.5312, 0.6368], ["Nb", 0.0867, 0.386, 0.8892], ["Nb", 0.0504, 0.8442, 0.9049], ["O", 0.8907, 0.1922, 0.8286], ["Nb", 0.846, 0.8855, 0.6228], ["O", 0.8307, 0.1981, 0.9632], ["O", 0.9544, 0.3981, 0.8663], ["O", 0.8148, 0.9178, 0.8056], ["O", 0.5282, 0.5152, 0.9615], ["O", 0.6122, 0.741, 0.9079], ["O", 0.7925, 0.1989, 0.597], ["O", 0.0166, 0.668, 0.5821], ["O", 0.1854, 0.7967, 0.9619], ["O", 0.8719, 0.8112, 0.9222], ["O", 0.0307, 0.8059, 0.8686], ["Nb", 0.8031, 0.0063, 0.8464], ["O", 0.8236, 0.6412, 0.9641], ["O", 0.9844, 0.0538, 0.5925], ["O", 0.6948, 0.8786, 0.5964], ["O", 0.7301, 0.7296, 0.6447], ["O", 0.7645, 0.0463, 0.8796], ["O", 0.2834, 0.1453, 0.5987], ["O", 0.1422, 0.4491, 0.8218], ["O", 0.0138, 0.6735, 0.7703], ["Nb", 0.5727, 0.8791, 0.8915], ["O", 0.6445, 0.0146, 0.8192], ["O", 0.0954, 0.7102, 0.7168], ["O", 0.6541, 0.8461, 0.6912], ["O", 0.6266, 0.027, 0.9173], ["O", 0.2344, 0.0388, 0.8477], ["O", 0.2072, 0.8389, 0.9119], ["O", 0.1262, 0.5123, 0.9227], ["O", 0.02, 0.6198, 0.8303], ["O", 0.1921, 0.5298, 0.742], ["O", 0.8023, 0.0081, 0.638], ["Al", 0.9922, 0.3473, 0.947], ["O", 0.0398, 0.044, 0.9633], ["O", 0.006, 0.9214, 0.7572], ["Nb", 0.6455, 0.5514, 0.6226], ["Nb", 0.4709, 0.8369, 0.8293], ["O", 0.5001, 0.9741, 0.5949], ["O", 0.1023, 0.2483, 0.8716], ["O", 0.4964, 0.4833, 0.5955], ["O", 0.7921, 0.6937, 0.5993], ["Nb", 0.4845, 0.3477, 0.9381], ["Nb", 0.1402, 0.1532, 0.6158], ["O", 0.0355, 0.9692, 0.6339], ["O", 0.6625, 0.3417, 0.9639], ["O", 0.6683, 0.507, 0.923]]}, "structure_after_r2scan": {"lattice_angstrom": [[9.567, 5.524, 0.0], [-9.567, 5.524, 0.0], [0.0, 0.0, 50.154]], "sites_fractional": [["Ga", 0.0051, 0.5224, 0.5591], ["Ga", 0.1513, 0.8145, 0.5596], ["Ga", 0.9969, 0.009, 0.556], ["Ga", 0.1721, 0.3404, 0.5602], ["Ga", 0.342, 0.6669, 0.5588], ["Ga", 0.3273, 0.1627, 0.5605], ["Ga", 0.5033, 0.5006, 0.5581], ["Ga", 0.6679, 0.8356, 0.5594], ["Ga", 0.496, 0.9956, 0.5585], ["Ga", 0.6661, 0.3358, 0.5576], ["Ga", 0.8484, 0.6691, 0.5635], ["Ga", 0.828, 0.173, 0.5612], ["N", 0.1799, 0.6688, 0.5446], ["N", 0.324, 0.9928, 0.5489], ["N", 0.168, 0.1726, 0.5463], ["N", 0.3365, 0.4975, 0.5454], ["N", 0.5045, 0.8356, 0.5457], ["N", 0.4944, 0.3274, 0.5469], ["N", 0.6727, 0.6695, 0.5478], ["N", 0.8296, 0.0086, 0.5462], ["N", 0.6614, 0.1663, 0.5465], ["N", 0.8302, 0.501, 0.5454], ["N", 0.9982, 0.8418, 0.5469], ["N", 0.0009, 0.3422, 0.5501], ["Ga", 0.1689, 0.6669, 0.5068], ["Ga", 0.3315, 0.9986, 0.5086], ["Ga", 0.1679, 0.1684, 0.5075], ["Ga", 0.3336, 0.4997, 0.5073], ["Ga", 0.5005, 0.8331, 0.5074], ["Ga", 0.4989, 0.3324, 0.5078], ["Ga", 0.6685, 0.6675, 0.5086], ["Ga", 0.8316, 0.001, 0.5075], ["Ga", 0.6663, 0.1665, 0.5077], ["Ga", 0.8331, 0.5011, 0.5073], ["Ga", 0.9987, 0.8331, 0.5079], ["Ga", 0.0002, 0.3349, 0.509], ["N", 0.0, 0.5, 0.4949], ["N", 0.1667, 0.8333, 0.4949], ["N", 0.0, 0.0, 0.4949], ["N", 0.1667, 0.3333, 0.4949], ["N", 0.3333, 0.6667, 0.4949], ["N", 0.3333, 0.1667, 0.4949], ["N", 0.5, 0.5, 0.4949], ["N", 0.6667, 0.8333, 0.4949], ["N", 0.5, 0.0, 0.4949], ["N", 0.6667, 0.3333, 0.4949], ["N", 0.8333, 0.6667, 0.4949], ["N", 0.8333, 0.1667, 0.4949], ["Ga", 0.0, 0.5, 0.4559], ["Ga", 0.1667, 0.8333, 0.4559], ["Ga", 0.0, 0.0, 0.4559], ["Ga", 0.1667, 0.3333, 0.4559], ["Ga", 0.3333, 0.6667, 0.4559], ["Ga", 0.3333, 0.1667, 0.4559], ["Ga", 0.5, 0.5, 0.4559], ["Ga", 0.6667, 0.8333, 0.4559], ["Ga", 0.5, 0.0, 0.4559], ["Ga", 0.6667, 0.3333, 0.4559], ["Ga", 0.8333, 0.6667, 0.4559], ["Ga", 0.8333, 0.1667, 0.4559], ["N", 0.1667, 0.6667, 0.4431], ["N", 0.3333, 1.0, 0.4431], ["N", 0.1667, 0.1667, 0.4431], ["N", 0.3333, 0.5, 0.4431], ["N", 0.5, 0.8333, 0.4431], ["N", 0.5, 0.3333, 0.4431], ["N", 0.6667, 0.6667, 0.4431], ["N", 0.8333, 1.0, 0.4431], ["N", 0.6667, 0.1667, 0.4431], ["N", 0.8333, 0.5, 0.4431], ["N", 0.0, 0.8333, 0.4431], ["N", 1.0, 0.3333, 0.4431], ["Ga", 0.1667, 0.6667, 0.4041], ["Ga", 0.3333, 1.0, 0.4041], ["Ga", 0.1667, 0.1667, 0.4041], ["Ga", 0.3333, 0.5, 0.4041], ["Ga", 0.5, 0.8333, 0.4041], ["Ga", 0.5, 0.3333, 0.4041], ["Ga", 0.6667, 0.6667, 0.4041], ["Ga", 0.8333, 1.0, 0.4041], ["Ga", 0.6667, 0.1667, 0.4041], ["Ga", 0.8333, 0.5, 0.4041], ["Ga", 0.0, 0.8333, 0.4041], ["Ga", 1.0, 0.3333, 0.4041], ["N", 0.0, 0.5, 0.3913], ["N", 0.1667, 0.8333, 0.3913], ["N", 0.0, 0.0, 0.3913], ["N", 0.1667, 0.3333, 0.3913], ["N", 0.3333, 0.6667, 0.3913], ["N", 0.3333, 0.1667, 0.3913], ["N", 0.5, 0.5, 0.3913], ["N", 0.6667, 0.8333, 0.3913], ["N", 0.5, 0.0, 0.3913], ["N", 0.6667, 0.3333, 0.3913], ["N", 0.8333, 0.6667, 0.3913], ["N", 0.8333, 0.1667, 0.3913], ["Ga", 0.0, 0.5, 0.3523], ["Ga", 0.1667, 0.8333, 0.3523], ["Ga", 0.0, 0.0, 0.3523], ["Ga", 0.1667, 0.3333, 0.3523], ["Ga", 0.3333, 0.6667, 0.3523], ["Ga", 0.3333, 0.1667, 0.3523], ["Ga", 0.5, 0.5, 0.3523], ["Ga", 0.6667, 0.8333, 0.3523], ["Ga", 0.5, 0.0, 0.3523], ["Ga", 0.6667, 0.3333, 0.3523], ["Ga", 0.8333, 0.6667, 0.3523], ["Ga", 0.8333, 0.1667, 0.3523], ["N", 0.1667, 0.6667, 0.3395], ["N", 0.3333, 1.0, 0.3395], ["N", 0.1667, 0.1667, 0.3395], ["N", 0.3333, 0.5, 0.3395], ["N", 0.5, 0.8333, 0.3395], ["N", 0.5, 0.3333, 0.3395], ["N", 0.6667, 0.6667, 0.3395], ["N", 0.8333, 1.0, 0.3395], ["N", 0.6667, 0.1667, 0.3395], ["N", 0.8333, 0.5, 0.3395], ["N", 0.0, 0.8333, 0.3395], ["N", 1.0, 0.3333, 0.3395], ["H", 0.3333, 1.0, 0.3192], ["H", 0.1667, 0.1667, 0.3192], ["H", 0.3333, 0.5, 0.3192], ["H", 0.5, 0.8333, 0.3192], ["H", 0.6667, 0.6667, 0.3192], ["H", 0.6667, 0.1667, 0.3192], ["H", 0.8333, 0.5, 0.3192], ["H", 0.0, 0.8333, 0.3192], ["H", 1.0, 0.3333, 0.3192], ["Ga", 0.9988, 0.4974, 0.0017], ["Ga", 0.1674, 0.8252, 0.9976], ["Ga", 0.0033, 0.0005, 0.0002], ["Ga", 0.1643, 0.3314, 0.0004], ["Ga", 0.3313, 0.663, 0.9999], ["Ga", 0.3322, 0.1677, 0.0003], ["Ga", 0.5033, 0.5006, 0.9988], ["Ga", 0.6691, 0.8305, 0.9999], ["Ga", 0.5009, 0.0006, 0.0017], ["Ga", 0.667, 0.3321, 0.0011], ["Ga", 0.8331, 0.6627, 0.0011], ["Ga", 0.8322, 0.1666, 0.9997], ["N", 0.1664, 0.6629, 0.0136], ["N", 0.3301, 0.9978, 0.0116], ["N", 0.1674, 0.1668, 0.0135], ["N", 0.3354, 0.4976, 0.0119], ["N", 0.501, 0.8311, 0.0119], ["N", 0.4999, 0.3331, 0.0127], ["N", 0.6672, 0.6645, 0.0133], ["N", 0.8345, 0.9997, 0.0119], ["N", 0.668, 0.1667, 0.0139], ["N", 0.8329, 0.4976, 0.014], ["N", 0.0026, 0.8317, 0.0115], ["N", 0.9984, 0.3307, 0.0136], ["Ga", 0.1667, 0.6665, 0.0519], ["Ga", 0.332, 0.9995, 0.0512], ["Ga", 0.1669, 0.1671, 0.0519], ["Ga", 0.3338, 0.4995, 0.0512], ["Ga", 0.5002, 0.8327, 0.0514], ["Ga", 0.5, 0.3337, 0.0516], ["Ga", 0.6664, 0.666, 0.0518], ["Ga", 0.8336, 0.0004, 0.0513], ["Ga", 0.6676, 0.1673, 0.0522], ["Ga", 0.8333, 0.4996, 0.0523], ["Ga", 0.001, 0.8332, 0.0511], ["Ga", 0.9997, 0.3328, 0.052], ["N", 0.0, 0.5, 0.0645], ["N", 0.1667, 0.8333, 0.0645], ["N", 0.0, 0.0, 0.0645], ["N", 0.1667, 0.3333, 0.0645], ["N", 0.3333, 0.6667, 0.0645], ["N", 0.3333, 0.1667, 0.0645], ["N", 0.5, 0.5, 0.0645], ["N", 0.6667, 0.8333, 0.0645], ["N", 0.5, 0.0, 0.0645], ["N", 0.6667, 0.3333, 0.0645], ["N", 0.8333, 0.6667, 0.0645], ["N", 0.8333, 0.1667, 0.0645], ["Ga", 0.0, 0.5, 0.1036], ["Ga", 0.1667, 0.8333, 0.1036], ["Ga", 0.0, 0.0, 0.1036], ["Ga", 0.1667, 0.3333, 0.1036], ["Ga", 0.3333, 0.6667, 0.1036], ["Ga", 0.3333, 0.1667, 0.1036], ["Ga", 0.5, 0.5, 0.1036], ["Ga", 0.6667, 0.8333, 0.1036], ["Ga", 0.5, 0.0, 0.1036], ["Ga", 0.6667, 0.3333, 0.1036], ["Ga", 0.8333, 0.6667, 0.1036], ["Ga", 0.8333, 0.1667, 0.1036], ["N", 0.1667, 0.6667, 0.1163], ["N", 0.3333, 1.0, 0.1163], ["N", 0.1667, 0.1667, 0.1163], ["N", 0.3333, 0.5, 0.1163], ["N", 0.5, 0.8333, 0.1163], ["N", 0.5, 0.3333, 0.1163], ["N", 0.6667, 0.6667, 0.1163], ["N", 0.8333, 1.0, 0.1163], ["N", 0.6667, 0.1667, 0.1163], ["N", 0.8333, 0.5, 0.1163], ["N", 0.0, 0.8333, 0.1163], ["N", 1.0, 0.3333, 0.1163], ["Ga", 0.1667, 0.6667, 0.1554], ["Ga", 0.3333, 1.0, 0.1554], ["Ga", 0.1667, 0.1667, 0.1554], ["Ga", 0.3333, 0.5, 0.1554], ["Ga", 0.5, 0.8333, 0.1554], ["Ga", 0.5, 0.3333, 0.1554], ["Ga", 0.6667, 0.6667, 0.1554], ["Ga", 0.8333, 1.0, 0.1554], ["Ga", 0.6667, 0.1667, 0.1554], ["Ga", 0.8333, 0.5, 0.1554], ["Ga", 0.0, 0.8333, 0.1554], ["Ga", 1.0, 0.3333, 0.1554], ["N", 0.0, 0.5, 0.1681], ["N", 0.1667, 0.8333, 0.1681], ["N", 0.0, 0.0, 0.1681], ["N", 0.1667, 0.3333, 0.1681], ["N", 0.3333, 0.6667, 0.1681], ["N", 0.3333, 0.1667, 0.1681], ["N", 0.5, 0.5, 0.1681], ["N", 0.6667, 0.8333, 0.1681], ["N", 0.5, 0.0, 0.1681], ["N", 0.6667, 0.3333, 0.1681], ["N", 0.8333, 0.6667, 0.1681], ["N", 0.8333, 0.1667, 0.1681], ["Ga", 0.0, 0.5, 0.2071], ["Ga", 0.1667, 0.8333, 0.2071], ["Ga", 0.0, 0.0, 0.2071], ["Ga", 0.1667, 0.3333, 0.2071], ["Ga", 0.3333, 0.6667, 0.2071], ["Ga", 0.3333, 0.1667, 0.2071], ["Ga", 0.5, 0.5, 0.2071], ["Ga", 0.6667, 0.8333, 0.2071], ["Ga", 0.5, 0.0, 0.2071], ["Ga", 0.6667, 0.3333, 0.2071], ["Ga", 0.8333, 0.6667, 0.2071], ["Ga", 0.8333, 0.1667, 0.2071], ["N", 0.1667, 0.6667, 0.2199], ["N", 0.3333, 1.0, 0.2199], ["N", 0.1667, 0.1667, 0.2199], ["N", 0.3333, 0.5, 0.2199], ["N", 0.5, 0.8333, 0.2199], ["N", 0.5, 0.3333, 0.2199], ["N", 0.6667, 0.6667, 0.2199], ["N", 0.8333, 1.0, 0.2199], ["N", 0.6667, 0.1667, 0.2199], ["N", 0.8333, 0.5, 0.2199], ["N", 0.0, 0.8333, 0.2199], ["N", 1.0, 0.3333, 0.2199], ["H", 0.3333, 1.0, 0.2402], ["H", 0.1667, 0.1667, 0.2402], ["H", 0.3333, 0.5, 0.2402], ["H", 0.5, 0.8333, 0.2402], ["H", 0.6667, 0.6667, 0.2402], ["H", 0.6667, 0.1667, 0.2402], ["H", 0.8333, 0.5, 0.2402], ["H", 0.0, 0.8333, 0.2402], ["H", 1.0, 0.3333, 0.2402], ["O", 0.3154, 0.3044, 0.8408], ["O", 0.6176, 0.7943, 0.856], ["O", 0.2584, 0.4913, 0.8737], ["O", 0.4783, 0.5452, 0.6395], ["Nb", 0.8367, 0.4963, 0.9402], ["O", 0.9746, 0.4735, 0.965], ["Nb", 0.1652, 0.1224, 0.8455], ["Nb", 0.2151, 0.6137, 0.7167], ["O", 0.3708, 0.6516, 0.5931], ["O", 0.6293, 0.1374, 0.6398], ["O", 0.4522, 0.7775, 0.7891], ["Nb", 0.5247, 0.6927, 0.6714], ["O", 0.9055, 0.0811, 0.7781], ["O", 0.6372, 0.0362, 0.767], ["O", 0.5285, 0.0329, 0.9659], ["O", 0.8859, 0.7977, 0.7074], ["Nb", 0.7091, 0.7073, 0.7162], ["O", 0.0245, 0.2232, 0.9215], ["O", 0.6914, 0.4357, 0.6408], ["Nb", 0.9426, 0.6798, 0.7444], ["O", 0.9281, 0.3818, 0.6386], ["Nb", 0.7778, 0.114, 0.7948], ["O", 0.1285, 0.2421, 0.6475], ["O", 0.8274, 0.3303, 0.9253], ["O", 0.9632, 0.9712, 0.8551], ["O", 0.2888, 0.7946, 0.8263], ["Nb", 0.2227, 0.6856, 0.9365], ["O", 0.3293, 0.3163, 0.92], ["O", 0.5203, 0.8264, 0.6432], ["O", 0.1146, 0.097, 0.8092], ["Nb", 0.6974, 0.6906, 0.9381], ["O", 0.6924, 0.8066, 0.964], ["O", 0.442, 0.8573, 0.8662], ["O", 0.3866, 0.7532, 0.9155], ["Nb", 0.6168, 0.9724, 0.6206], ["O", 0.415, 0.6097, 0.8283], ["O", 0.3748, 0.7921, 0.7331], ["O", 0.6376, 0.7754, 0.7465], ["O", 0.5257, 0.2085, 0.923], ["Al", 0.3516, 0.5144, 0.6121], ["O", 0.7456, 0.583, 0.7383], ["O", 0.3297, 0.2061, 0.9635], ["O", 0.1265, 0.3113, 0.9645], ["O", 0.5847, 0.5774, 0.6903], ["O", 0.6887, 0.3742, 0.5938], ["Nb", 0.5219, 0.844, 0.7566], ["Nb", 0.6489, 0.1509, 0.9407], ["O", 0.3631, 0.6452, 0.689], ["Nb", 0.9719, 0.392, 0.8295], ["O", 0.9872, 0.6333, 0.9214], ["Nb", 0.0902, 0.3914, 0.6548], ["Nb", 0.1227, 0.7868, 0.8368], ["O", 0.3097, 0.6454, 0.9638], ["O", 0.1231, 0.0295, 0.9132], ["O", 0.0461, 0.8317, 0.81], ["O", 0.1004, 0.4534, 0.6886], ["Nb", 0.961, 0.941, 0.7917], ["O", 0.2042, 0.3407, 0.5978], ["Nb", 0.1458, 0.1637, 0.9395], ["Al", 0.2937, 0.4503, 0.8413], ["O", 0.8407, 0.306, 0.7996], ["Nb", 0.749, 0.3024, 0.6227], ["O", 0.2355, 0.5256, 0.6376], ["Nb", 0.0947, 0.3599, 0.8897], ["Nb", 0.0549, 0.8311, 0.9057], ["O", 0.8811, 0.1523, 0.8308], ["Nb", 0.8463, 0.884, 0.6228], ["O", 0.8258, 0.1851, 0.9628], ["O", 0.9567, 0.362, 0.8676], ["O", 0.8045, 0.8586, 0.8111], ["O", 0.5302, 0.5077, 0.9615], ["O", 0.6029, 0.7182, 0.9101], ["O", 0.7865, 0.1886, 0.5976], ["O", 0.0164, 0.6671, 0.5824], ["O", 0.175, 0.7863, 0.9624], ["O", 0.8719, 0.7893, 0.9219], ["O", 0.0262, 0.764, 0.8708], ["Nb", 0.7974, 0.9695, 0.8492], ["O", 0.822, 0.6288, 0.9648], ["O", 0.9859, 0.0523, 0.5925], ["O", 0.695, 0.8782, 0.5963], ["O", 0.7271, 0.7277, 0.6446], ["O", 0.7566, 0.0085, 0.882], ["O", 0.2858, 0.1426, 0.5983], ["O", 0.1385, 0.408, 0.8224], ["O", 0.9603, 0.5992, 0.772], ["Nb", 0.5545, 0.8504, 0.8933], ["O", 0.6396, 0.9721, 0.8203], ["O", 0.0743, 0.6657, 0.7204], ["O", 0.6523, 0.8306, 0.6929], ["O", 0.6105, 0.0107, 0.9167], ["O", 0.226, 0.9956, 0.8495], ["O", 0.2195, 0.8429, 0.913], ["O", 0.1195, 0.484, 0.9224], ["O", 0.0139, 0.5762, 0.8323], ["O", 0.2029, 0.5046, 0.7417], ["O", 0.8061, 0.0091, 0.6379], ["Al", 0.9899, 0.3323, 0.9464], ["O", 0.0395, 0.0286, 0.964], ["O", 0.9727, 0.8562, 0.7604], ["Nb", 0.6443, 0.5512, 0.6224], ["Nb", 0.4666, 0.7935, 0.8302], ["O", 0.4989, 0.9726, 0.595], ["O", 0.107, 0.2167, 0.8731], ["O", 0.4959, 0.4831, 0.5953], ["O", 0.7909, 0.6929, 0.5993], ["Nb", 0.4823, 0.3375, 0.9383], ["Nb", 0.1418, 0.1473, 0.6158], ["O", 0.0357, 0.9648, 0.6337], ["O", 0.6615, 0.3318, 0.964], ["O", 0.6723, 0.4951, 0.9232]]}, "definitions": "The barrier for holes is the channel's valence edge less the insulator's, and that for electrons is the insulator's conduction edge less the channel's. By our own rule, the glass's valence edge passes over one filled level for every 20 anions, which in oxides usually puts it 0.2 to 0.7 eV under the highest, and with nitrogen can put it further. Its conduction edge passes over up to as many empty levels that are spread over fewer than ten atoms.", "run_times": ["r²SCAN and HSE06 on the channel's crystal (4 atoms): 11 s on 16 vCPUs (Intel Xeon).", "melt, quench and vibrations of the glass with PET-MAD, 6 runs (102 atoms): 1,402 to 2,180 s each on 4 vCPUs (AMD EPYC).", "r²SCAN relaxation of the glass in the DFT code, 6 runs (102 atoms): 174 to 1,583 s each on 16 vCPUs (AMD EPYC, Intel Xeon).", "levels of the glass in the DFT code, once with HSE06 and twice with dielectric-dependent PBE0, 6 runs (102 atoms): 289 to 652 s each on 16 vCPUs (AMD EPYC, Intel Xeon).", "melt and quench of the insulator on the channel with PET-MAD, 10 runs (279 atoms): 1,308 to 8,307 s each on 16 vCPUs (AMD EPYC).", "r²SCAN relaxation of the stack in the DFT code, 10 runs (369 atoms): 418 to 796 s each on 16 vCPUs (AMD EPYC, Intel Xeon)."]}